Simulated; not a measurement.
{"film": "amorphous In–Ga–Zn oxide (In:Ga:Zn = 2:1:3)", "defect": "one H in an oxygen vacancy", "method": "Plane-wave PAW DFT in VASP 6.6.1, with the potentials In_d, Ga_d_GW, Zn, O and H, at 450 eV, in a periodic amorphous cell of about 72 metal atoms, made self-consistent at the one k-point (¼, ¼, ¼). Each run begins with a rough one in PBEsol, which in a charged cell gives a BRMIX warning, as it starts from neutral atoms. Every run is a single point at a structure that r²SCAN relaxed in our DFT code, in a cell that a learned potential had quenched. A defect's structure is a minimum from a search about one site. It needn't be the lowest there, nor its charge the stable one. The cell has one defect for about 100 O, and a uniform background cancels any charge. Its O are matched to the perfect film's by the least movement, which also names any vacant site, and a distance from the defect is from the nearest of that site and its H. r²SCAN and LAK are meta-GGAs, and HSE06 is a screened hybrid. A shift is a core electron's binding energy, as XPS sees it, less its element's mean in the perfect cell. An initial-state shift has no hole, and is that of the depth of r²SCAN's 1s level, for the metals too. A shift with the hole comes from the cost in total energy of taking an electron from one atom's O 1s, In 3d, Ga 2p or Zn 2p shell and out of the cell, while the valence electrons relax, without spin, and the atoms and the other core electrons are held. That cost less the 1s level's depth is set against its mean over eight O, or two atoms of that metal, drawn at random from the perfect cell, and the difference is added to the initial-state shift. A defect's cell is aligned with the perfect one on the levels of the half of the atoms that lie furthest from the defect. The atoms described are any hydroxyl's O, the nearest metal to any H on metal and, where electrons are trapped, the nearby metal or pair of metals whose spheres gain most s electrons in r²SCAN. Beside an H, those must also match the metals that hold the electrons in our DFT code. If that leaves no O or no metal, the most changed one is added, which is that within 4 Å whose 1s level the defect moves most, up or down. In, Ga and Zn count as bonded to O within 2.65, 2.35 and 2.5 Å, and to H within 2.45, 2.2 and 2.25, and H to O within 1.3.", "film's_making": "The film is modelled by 7 cubic, periodic and stoichiometric cells of 162 atoms, with no surface and no hydrogen of their own. A learned potential cooled each from a melt, at 10 K/ps from 1,900 to 700 K, at no pressure. 3 more of this film's cells were dropped for beginning to crystallise. r²SCAN relaxed the cells to zero pressure, though a cube keeps a shear stress of about 1 GPa, and aged them: it put a vacancy (neutral, and +2) or a proton at each O, or a hydride beside each metal atom, relaxed, undid that and relaxed again, and kept any form that was over 0.04 eV lower with no O–O or metal–metal bond. A wider search can still find lower ones. A sputtered or ALD film isn't made so, and its structure may differ.", "known_errors": "An initial-state shift can have the wrong sign beside a defect: in our first 450 or so defects, r²SCAN's hole added 0.4 to 1.0 eV at a hydroxyl, and took 0.3 to 1.0 eV from a metal with trapped electrons, 0.2 ± 0.1 from a hydride's metal and 0.1 ± 0.2 from an O beside a vacancy. Beside a charged defect that was alone, with no free carriers, the shifts would be roughly 0.2 eV higher for each positive charge and lower for each negative one, which can be 100% of them, and that isn't added. The few drawn atoms leave the zero of the shifts with a hole unsure by about 0.04 eV, or 8% of a shift of 0.5 eV. In five defects' cells, a cutoff of 600 eV or four k-points moved r²SCAN's shifts by at most 0.01 eV, or 2% of their mean size. Between gases, such shifts were within about 5% of those of PySCF with all electrons, though each metal had only two or three gases. No larger cell was tried, and no second code has repeated a film.", "lab_check": "Against hydroxyls' measured O 1s shifts in eight crystalline hydroxides and oxyhydroxides, r²SCAN's were 14% (0.16 eV) off on average, mostly too small, which passes our bar of 25%. LAK's and HSE06's were 12% off. In amorphous InGaZnO₄, ZnGa₂O₄ and ZnAl₂O₄, seven separations of O 1s from a metal's line, less the same in that metal's own oxide, were 92% (0.23 eV) off in r²SCAN, which misses that bar, though the sources themselves scatter by 0.1 to 0.3 eV. The shifts of metal–metal bonds in GaSe and InSe had the right sign and were 33% too small, but are too few for a test. No shift at a vacancy or a hydride was checked.", "series": "XPS shifts: single H atoms in oxygen vacancies in amorphous In–Ga–Zn oxide (In:Ga:Zn = 2:1:3)", "cell": {"name": "cell 2, site 161", "atoms_with_no_defect": "In24 Ga12 Zn36 O90", "side_Å": 12.63, "film's_density_g/cm³": 6.06}, "charge": "−1", "hydrogen_is": "H on metal", "metals_about_the_vacant_site_in_the_perfect_film": "InGa2Zn", "atoms_within_4_Å_of_the_defect_or_described_below,_by_their_numbers_in_this_cell,_xyz_in_Å": "the vacant site: 1.19 -3.36 -0.56; H 161: 0.00 0.00 0.00; Ga 34: 0.11 -2.72 -0.08; Zn 53: -1.20 0.63 0.73; In 6: 1.26 -5.08 -0.56; O 142: 1.37 -1.73 0.75; In 21: -0.38 -0.11 -2.17; O 160: -0.66 1.85 -1.41; O 123: 1.64 -0.86 -1.85; O 115: -1.09 -1.99 -1.35; Ga 25: 2.57 -0.65 -0.20; Zn 59: 1.83 -2.34 -2.97; O 107: -0.83 -0.19 2.66; O 86: 2.47 1.30 -0.37; O 147: -1.21 -3.10 1.28; O 143: -2.98 -0.46 0.54; In 16: 1.07 2.81 -0.66; In 18: 1.22 -0.88 2.69; O 109: 3.46 -5.60 -0.26; O 137: 3.34 -3.52 -2.96; O 89: 1.52 -5.89 -2.56; O 140: 0.26 -3.21 -3.74; O 133: -1.45 -5.06 -1.63; Zn 68: -1.35 -3.48 -2.72; O 150: -2.27 2.15 1.21; O 131: 0.94 2.91 1.41; O 135: 0.42 6.08 0.68; Zn 63: -2.26 -4.10 -0.14; O 117: 3.28 -0.30 1.54; Zn 51: 4.03 -5.08 -2.09; Zn 48: -3.29 -1.30 -1.20; O 125: 4.19 -3.29 1.68; In 12: 2.78 1.80 1.77; In 2: -2.60 -1.69 2.22; Zn 40: 2.87 -3.58 2.96; Zn 50: 4.65 -2.29 -2.11; O 104: 1.20 -2.85 3.40", "about_this_form": ["A wider search in r²SCAN has since found a lower form at this site and charge.", "Its H is bonded as at charge +1, and metals nearby trap the two further electrons. Except in Ga-rich films with no In, such forms nearly always lie over their site's form at +1 in HSE06, even with the Fermi level at the conduction edge."], "atoms": [{"line": "O 1s of atom 142", "is": "the most changed O within 4 Å", "neighbours_(and_how_many_O_each_metal_has)": "Ga at 1.81 Å (3 O), Ga at 1.88 Å (5 O), In at 2.12 Å (5 O)", "from_the_defect_Å": 2.1, "in_the_perfect_film": "Ga at 1.84 Å (4 O), Zn at 2.00 Å (5 O), Ga at 2.15 Å (5 O), In at 2.18 Å (5 O)", "moved_from_there_Å": 1.49, "initial-state_shift_in_r²SCAN_eV": -0.31, "of_which_the_change_from_the_perfect_film_eV": -0.59, "shift_with_the_hole_eV": {"r²SCAN": -0.18, "LAK": -0.2, "HSE06": -0.15}}, {"line": "Zn 2p of atom 53", "is": "the nearest metal to an H on metal", "neighbours": "O at 1.92, 2.09 and 2.13 Å; H at 1.54 Å; nearest metal Zn at 3.04 Å", "from_the_defect_Å": 1.54, "in_the_perfect_film": "O at 1.94, 2.00, 2.10, 2.14 and 2.25 Å; nearest metal Zn at 2.89 Å", "moved_from_there_Å": 0.12, "initial-state_shift_in_r²SCAN_eV": 0.29, "of_which_the_change_from_the_perfect_film_eV": 0.36, "shift_with_the_hole_eV": {"r²SCAN": -0.06, "LAK": -0.1, "HSE06": -0.14}}, {"line": "In 3d of atom 6", "is": "a metal with a share of the trapped electrons", "neighbours": "O at 2.10, 2.17 and 2.28 Å; nearest metal Ga at 2.66 Å", "from_the_defect_Å": 1.72, "in_the_perfect_film": "O at 2.03, 2.05, 2.11 and 2.20 Å; nearest metal Ga at 3.07 Å", "moved_from_there_Å": 0.32, "s_electrons_gained_in_r²SCAN": 0.15, "initial-state_shift_in_r²SCAN_eV": 0.33, "of_which_the_change_from_the_perfect_film_eV": -0.07, "shift_with_the_hole_eV": {"r²SCAN": -0.1, "LAK": -0.12, "HSE06": -0.13}}], "other_atoms_within_4_Å": {"columns": "the atom (and its neighbours), its distance from the defect in Å, its initial-state shift in r²SCAN, and the change in that from the perfect film, in eV", "rows": ["Ga 34 (3 O, was 4 O) 1.34 0.26 0.11", "In 21 (5 O and 1 H, was 5 O) 2.20 0.10 -0.06", "O 160 (In3, was In3Zn) 2.41 -0.35 -0.54", "O 123 (InGaZn) 2.62 -0.36 -0.11", "O 115 (InGaZn2) 2.65 0.06 -0.24", "Ga 25 (5 O) 2.66 -0.30 -0.21", "Zn 59 (4 O) 2.70 0.08 0.27", "O 107 (In3Zn, was In2Zn2) 2.79 -0.25 0.11", "O 86 (In2GaZn) 2.81 -0.09 -0.34", "O 147 (InGaZn2) 3.04 0.43 -0.20", "O 143 (In2Zn2) 3.06 -0.04 -0.12", "In 16 (5 O) 3.08 -0.04 -0.20", "In 18 (5 O) 3.08 0.03 0.10", "O 109 (In2Zn2) 3.20 0.10 -0.26", "O 137 (Zn4) 3.23 -0.06 -0.04", "O 89 (In2Ga) 3.24 0.29 -0.19", "O 140 (In2Zn2) 3.31 0.24 -0.06", "O 133 (Zn3) 3.31 -0.39 -0.23", "Zn 68 (4 O) 3.34 -0.28 -0.15", "O 150 (InZn3) 3.35 -0.07 0.38", "O 131 (In3, was In3Zn) 3.37 -0.28 -0.15", "O 135 (In2Ga) 3.51 -0.33 -0.46", "Zn 63 (4 O) 3.55 -0.10 -0.01", "O 117 (In3Ga, was In2Ga) 3.64 -0.68 -0.06", "Zn 51 (4 O) 3.66 0.11 -0.08", "Zn 48 (5 O) 3.73 0.05 -0.01", "O 125 (InZn2) 3.74 -0.64 0.21", "In 12 (5 O) 3.75 -0.08 -0.39", "In 2 (6 O, was 5 O) 3.81 0.09 -0.23", "Zn 40 (4 O) 3.91 0.03 0.12", "Zn 50 (4 O) 3.94 -0.17 -0.02", "O 104 (InZn2) 4.00 -0.13 -0.04"]}, "initial-state_shifts_in_r²SCAN_of_the_cell's_89_O": {"mean_change_from_the_perfect_film_of_the_19_within_4_Å_eV": -0.15, "greatest_eV": {"here": 0.7, "at_the_same_sites_in_the_perfect_film": 0.79}, "number_over_+0.8_eV": {"here": 0, "at_the_same_sites_in_the_perfect_film": 0}}, "rough_addition_to_the_shifts_beside_the_defect_if_it_were_alone,_with_no_background_or_free_carriers,_as_a_point_charge_in_the_film's_calculated_static_permittivity_eV": -0.19, "mean_seconds_for_one_hole_on_16_vCPUs,_with_the_last_two_starting_from_r²SCAN's_orbitals": {"the start in PBEsol": 236, "r²SCAN": 365, "LAK": 458, "HSE06": 2486}, "run_times": ["r²SCAN ground state, with core levels and field gradients, in VASP, 2 runs (162 atoms): 877 to 1,687 s each on 16 vCPUs (AMD EPYC, Intel Xeon).", "single points with a core hole in r²SCAN, then LAK, then HSE06, in VASP, 3 runs (162 atoms): 2,467 to 4,463 s each on 16 vCPUs (AMD EPYC, Intel Xeon).", "LAK ground state, with core levels and field gradients, in VASP (162 atoms): 547 s on 16 vCPUs (Intel Xeon).", "HSE06 ground state, with core levels and field gradients, in VASP (162 atoms): 2,904 s on 16 vCPUs (AMD EPYC)."]}